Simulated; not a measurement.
{"formula": "C14H18O3", "space_group": "P1", "property": "relaxed structure and formation energy", "method": {"name": "r²SCAN+rVV10", "program": "dft", "known_error": "On molecular and organic crystals with hydrogen in our tests, none with a Hubbard U, it put 14 formation energies 0.1 eV per atom below their measured enthalpies, and made volumes 5% too small, on average. Its competing phases and elements may have used any of our builds. Put on one zero, their energies agreed within 0.13 meV per atom in nine of ten, but about one magnetic run in fifty ended in another state."}, "notes": ["The hull is built from a list of measured and predicted phases of these elements, in the same method. Most of those were relaxed by a learned potential and then loosely by DFT, which in a few left the potential's cell as it was.", "The formation energy leaves out zero-point energy, which matters with so much hydrogen.", "The cohesive energy is relative to free atoms, and not to free molecules.", "An organic compound can lie far above the hull and still keep, since its bonds change only over high barriers.", "The groups are judged by their atoms' distances, and leave out bonds to metals.", "A label such as C1 counts that element's sites, in the structure's order.", "The formation energy is relative to graphite, H₂ molecules and O₂ molecules.", "Our list of phases has no other structure of this formula, so none was compared.", "In a crystal of molecules, the gap in r²SCAN+rVV10 was typically 35 to 45% narrower than by G₀W₀ in our tests."], "values": {"formation_energy_eV_per_atom": -0.204, "energy_above_hull_meV_per_atom": 181, "cohesive_energy_eV_per_atom": 4.73, "band_gap_eV": 4.42, "gap_is_direct": false, "least_direct_gap_eV": 4.43, "density_g_per_cm3": 1.33, "volume_Å3_per_atom": 8.36, "magnetic_order": "none", "covalent_groups_of_non_metals_per_formula_unit": {"C14H18O3": 1}, "dimensions_of_bonding": 0, "is_polar": true, "nearest_neighbours_Å": {"H–O": 0.98, "C–H": 1.08, "C–C": 1.33, "C–O": 1.42}, "neighbours": {"C1, C2, C3, C5, C13, C18, C23, C24, C26 and C28": "1 H at 1.08 to 1.09 Å and 2 C at 1.39 to 1.40 Å (C–C–C 119 to 121°)", "C4 and C19": "3 C at 1.39 to 1.51 Å", "C6 and C14": "1 H at 1.10 Å, 1 O at 1.42 Å and 2 C at 1.50 to 1.54 Å", "C7, C9, C15 and C20": "2 H at 1.09 to 1.10 Å (106 to 107° apart) and 2 C at 1.50 to 1.55 Å (C–C–C 103 to 107°)", "C8, C10, C12 and C17": "1 H at 1.08 to 1.09 Å and 2 C (1 at 1.33 and 1 at 1.50 to 1.51 Å) (C–C–C 112 to 113°)", "C11 and C16": "1 O at 1.44 Å and 3 C at 1.51 to 1.55 Å", "C21, C22, C25 and C27": "2 H at 1.09 to 1.10 Å (108 to 109° apart), 1 O at 1.42 Å and 1 C at 1.51 Å (O–C–C 108 to 114°)", "H1, H15, H23 and H29": "1 O at 0.98 to 0.99 Å, facing 1 O at 1.64 to 1.69 Å (O–H···O 166 to 176°)", "H2, H3, H4, H5, H6, H7, H8, H9, H10, H11, H12, H13, H14, H16, H17, H18, H19, H20, H21, H22, H24, H25, H26, H27, H28, H30, H31, H32, H33, H34, H35 and H36": "1 C at 1.08 to 1.10 Å", "O1, O2, O5 and O6": "1 H at 0.98 to 0.99 Å and 1 C at 1.42 Å", "O3 and O4": "2 C at 1.42 to 1.44 Å (116° apart)"}, "lowest_mixture_of_other_formulas": [{"formula": "CH4", "space_group": "I-43m", "share_of_atoms": 0.429, "formation_energy_eV_per_atom": -0.258, "structure_is_from": "the Materials Project"}, {"formula": "C", "share_of_atoms": 0.314}, {"formula": "H2O", "space_group": "R-3", "share_of_atoms": 0.257, "formation_energy_eV_per_atom": -1.067, "structure_is_from": "the Materials Project"}], "energy_above_that_mixture_meV_per_atom": 181}, "structure": {"cell": {"a": 7.711, "b": 7.646, "c": 11.299, "alpha": 74.4, "beta": 87.43, "gamma": 66.06}, "sites": [["C", "1a", 0, 0, 0], ["C", "1a", -0.0002, 0.2603, 0.0805], ["C", "1a", 0.1071, 0.8589, 0.1054], ["C", "1a", 0.1118, 0.1201, 0.1847], ["C", "1a", 0.1621, 0.9186, 0.1979], ["C", "1a", 0.184, 0.1903, 0.2767], ["C", "1a", 0.2118, 0.4303, 0.611], ["C", "1a", 0.2269, 0.4118, 0.7462], ["C", "1a", 0.3217, 0.5589, 0.5551], ["C", "1a", 0.3443, 0.4854, 0.7747], ["C", "1a", 0.385, 0.1837, 0.253], ["C", "1a", 0.4089, 0.2853, 0.123], ["C", "1a", 0.4133, 0.8629, 0.8484], ["C", "1a", 0.4274, 0.7701, 0.6509], ["C", "1a", 0.4371, 0.2974, 0.3299], ["C", "1a", 0.4361, 0.5606, 0.6636], ["C", "1a", 0.5036, 0.3982, 0.1208], ["C", "1a", 0.4977, 0.8741, 0.9508], ["C", "1a", 0.523, 0.7837, 0.7591], ["C", "1a", 0.5501, 0.4023, 0.2472], ["C", "1a", 0.6837, 0.2305, 0.6841], ["C", "1a", 0.7061, 0.9262, 0.2893], ["C", "1a", 0.6941, 0.8055, 0.9642], ["C", "1a", 0.7204, 0.7181, 0.7721], ["C", "1a", 0.8105, 0.7036, 0.3169], ["C", "1a", 0.805, 0.7287, 0.8743], ["C", "1a", 0.8756, 0.1445, 0.634], ["C", "1a", 0.9435, 0.2015, 0.9881], ["H", "1a", 0.0656, 0.1302, 0.4351], ["H", "1a", 0.0642, 0.4982, 0.5725], ["H", "1a", 0.0897, 0.3474, 0.2658], ["H", "1a", 0.1508, 0.7016, 0.1143], ["H", "1a", 0.1519, 0.3419, 0.8126], ["H", "1a", 0.2216, 0.7111, 0.5102], ["H", "1a", 0.2463, 0.8104, 0.2802], ["H", "1a", 0.2746, 0.2824, 0.5945], ["H", "1a", 0.2598, 0.9164, 0.8379], ["H", "1a", 0.276, 0.8692, 0.6444], ["H", "1a", 0.3044, 0.4084, 0.3497], ["H", "1a", 0.3674, 0.2528, 0.0439], ["H", "1a", 0.3812, 0.4835, 0.8666], ["H", "1a", 0.4176, 0.5059, 0.4864], ["H", "1a", 0.4028, 0.9216, 0.478], ["H", "1a", 0.4106, 0.9346, 0.0201], ["H", "1a", 0.5111, 0.5537, 0.2538], ["H", "1a", 0.5124, 0.2003, 0.4183], ["H", "1a", 0.5473, 0.477, 0.0386], ["H", "1a", 0.5801, 0.208, 0.6334], ["H", "1a", 0.7039, 0.3232, 0.2714], ["H", "1a", 0.6881, 0.1528, 0.7816], ["H", "1a", 0.6769, 0.6837, 0.4736], ["H", "1a", 0.7483, 0.9968, 0.2017], ["H", "1a", 0.7626, 0.652, 0.248], ["H", "1a", 0.7453, 0.9765, 0.3624], ["H", "1a", 0.7601, 0.815, 0.0435], ["H", "1a", 0.8063, 0.6586, 0.702], ["H", "1a", 0.8273, 0.363, 0.4812], ["H", "1a", 0.8555, 0.3124, 0.9076], ["H", "1a", 0.925, -0.0173, 0.6566], ["H", "1a", 0.9624, 0.6683, 0.3089], ["H", "1a", 0.9588, 0.6757, 0.8836], ["H", "1a", 0.9563, 0.4174, 0.0717], ["H", "1a", 0.9586, 0.9535, 0.9275], ["H", "1a", 0.9784, 0.1793, 0.6771], ["O", "1a", 0.1907, 0.0776, 0.4], ["O", "1a", 0.5083, 0.8339, 0.5409], ["O", "1a", 0.5076, 0.9742, 0.283], ["O", "1a", 0.6358, 0.4362, 0.6681], ["O", "1a", 0.7883, 0.5997, 0.4372], ["O", "1a", 0.8657, 0.2167, 0.5033]], "relaxed_in": "r²SCAN+rVV10", "before_relaxation": {"source": "a measured one from the Crystallography Open Database", "space_group": "P1", "cell": {"a": 7.858, "b": 7.905, "c": 11.434, "alpha": 74.34, "beta": 87.75, "gamma": 65.93}, "sites": [["C", "1a", 0, 0, 0], ["C", "1a", 0.0016, 0.2492, 0.081], ["C", "1a", 0.1082, 0.8617, 0.1022], ["C", "1a", 0.1153, 0.1111, 0.1831], ["C", "1a", 0.1662, 0.9164, 0.1941], ["C", "1a", 0.1872, 0.1759, 0.2759], ["C", "1a", 0.2167, 0.4183, 0.621], ["C", "1a", 0.2426, 0.3969, 0.7548], ["C", "1a", 0.3192, 0.5451, 0.5612], ["C", "1a", 0.3603, 0.4664, 0.7788], ["C", "1a", 0.3848, 0.167, 0.2564], ["C", "1a", 0.4064, 0.275, 0.1289], ["C", "1a", 0.4249, 0.8367, 0.8478], ["C", "1a", 0.4289, 0.7492, 0.6519], ["C", "1a", 0.4398, 0.2686, 0.3376], ["C", "1a", 0.4414, 0.5445, 0.6656], ["C", "1a", 0.495, 0.3858, 0.1308], ["C", "1a", 0.5134, 0.8482, 0.9473], ["C", "1a", 0.5284, 0.7636, 0.7576], ["C", "1a", 0.5448, 0.3793, 0.2581], ["C", "1a", 0.6865, 0.2278, 0.6788], ["C", "1a", 0.7008, 0.9145, 0.2807], ["C", "1a", 0.704, 0.7898, 0.9554], ["C", "1a", 0.7211, 0.7074, 0.7655], ["C", "1a", 0.7996, 0.6973, 0.3105], ["C", "1a", 0.8095, 0.7186, 0.8641], ["C", "1a", 0.879, 0.1445, 0.6358], ["C", "1a", 0.9437, 0.1937, 0.9894], ["H", "1a", 0.0824, 0.0737, 0.4131], ["H", "1a", 0.0825, 0.4821, 0.5919], ["H", "1a", 0.1005, 0.3129, 0.2693], ["H", "1a", 0.1431, 0.729, 0.1097], ["H", "1a", 0.181, 0.3397, 0.8154], ["H", "1a", 0.2282, 0.6781, 0.5209], ["H", "1a", 0.2403, 0.821, 0.2641], ["H", "1a", 0.2732, 0.2913, 0.6037], ["H", "1a", 0.2929, 0.8791, 0.8419], ["H", "1a", 0.2938, 0.8385, 0.6467], ["H", "1a", 0.3268, 0.3587, 0.3653], ["H", "1a", 0.3618, 0.2645, 0.0564], ["H", "1a", 0.3906, 0.4672, 0.8582], ["H", "1a", 0.399, 0.4919, 0.4994], ["H", "1a", 0.4165, 0.8808, 0.4863], ["H", "1a", 0.4419, 0.8964, 0.0092], ["H", "1a", 0.5019, 0.5109, 0.2676], ["H", "1a", 0.5213, 0.1723, 0.4101], ["H", "1a", 0.5238, 0.461, 0.0595], ["H", "1a", 0.5953, 0.2124, 0.6298], ["H", "1a", 0.6815, 0.3102, 0.2791], ["H", "1a", 0.6861, 0.1604, 0.7653], ["H", "1a", 0.6989, 0.6715, 0.4623], ["H", "1a", 0.7301, 0.9747, 0.1993], ["H", "1a", 0.742, 0.6521, 0.2569], ["H", "1a", 0.7418, 0.9611, 0.3417], ["H", "1a", 0.7642, 0.7977, 0.0229], ["H", "1a", 0.7925, 0.6611, 0.703], ["H", "1a", 0.8577, 0.337, 0.4907], ["H", "1a", 0.8663, 0.2884, 0.9202], ["H", "1a", 0.9249, 0.0024, 0.6566], ["H", "1a", 0.9321, 0.6615, 0.2926], ["H", "1a", 0.9413, 0.6781, 0.8696], ["H", "1a", 0.9632, 0.3824, 0.074], ["H", "1a", 0.9641, 0.9614, 0.9367], ["H", "1a", 0.9654, 0.1747, 0.6786], ["O", "1a", 0.191, 0.0634, 0.3977], ["O", "1a", 0.5039, 0.8128, 0.5412], ["O", "1a", 0.504, 0.9638, 0.2823], ["O", "1a", 0.6375, 0.4276, 0.6646], ["O", "1a", 0.7929, 0.6012, 0.4337], ["O", "1a", 0.8796, 0.2195, 0.5073]]}}, "measured": ["Measured at 123 K: a = 7.858 Å, b = 7.905 Å, c = 11.434 Å, α = 74.34°, β = 87.75° and γ = 65.93° (Yamamoto et al., Journal of the American Chemical Society, 2014; COD 4122944). The relaxed volume is 6.0% smaller. In the measured cell, the relaxed fractional coordinates put every atom but H within 0.19 Å of its measured place, and every H within 0.47 Å. A measured place of H is often rough, above all where it was found with X-rays, which hardly see H and put it too near the atom that it is bonded to."], "notes_on_the_results": {"notes": ["DFT reaches this structure both by itself and after a learned potential has taken the relaxation's first steps. No distortion of lower symmetry was looked for, except any that an order of spins or orbitals brings, so the crystal may be unstable against one.", "Its volume ends 6% smaller than in the measured structure from which it began. The calculation leaves out thermal and zero-point expansion.", "The strongest bonds, judged by their lengths, form separate C₁₄H₁₈O₃ groups, and the shortest contact between those is H–O at 1.64 Å. Between atoms other than H it is O–O at 2.63 Å.", "No moments survive from a start with parallel spins.", "The band gap is indirect, from a point near k = (0.18, 0.32, −0.03) to a point near k = (0.13, 0.17, 0.21). At their nearest, the two edges' k-points lie 0.21 Å⁻¹ apart. The least direct gap lies at a point near k = (0.15, 0.28, 0.19). Here k is in the reciprocal axes of the conventional cell."]}, "run_times": {"relaxation_and_ground_state": ["The learned potential PET-MAD, first guess at the structure, which DFT may not use (70 atoms): 69 s on 4 vCPUs (AMD EPYC).", "r²SCAN+rVV10 single point, 2 runs (70 atoms, 18 k-points, spin-polarised): 18 to 26 s each on 16 vCPUs.", "r²SCAN+rVV10 relaxation, 3 runs (70 atoms): from 32 s (75 k-points, 2 steps) to 51 s (18 k-points, 12 steps) on 16 vCPUs, summing to 1.9 min.", "r²SCAN+rVV10 single point with band energies, 3 runs (70 atoms, 18 k-points): from 19 s (bands at 45 k-points) to 50 s (bands at 96 k-points) on 16 vCPUs, summing to 96 s.", "Together these used 73 vCPU-minutes."]}}